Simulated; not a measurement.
{"reaction": "[Y(NHMe)3]2 → 2 Y(NHMe)3", "what": "Splitting the dimer of tris(methylamido)yttrium, in the gas", "ligands": {"NHMe": "methylamido"}, "about": "Each species is calculated as one uncharged molecule in vacuum, in its lowest form found, whatever its form in a real solid, liquid or vapour. Molecules are chosen to fill series, and some have never been made.", "series": ["Splitting the dimer of M(NHMe)3, in the gas", "Splitting the dimer of YZ3, in the gas"], "method": {"program": "The DFT code, in Gaussian basis sets, with all electrons and scalar relativity (X2C).", "structures": "Shapes, conformers and spins were searched with the learned potential OrbMol-v2. The lowest few of each spin were then relaxed in PBE0-D3(BJ), which also gave the harmonic vibrations. That used x2c-TZVPPall on C and H, and the energies' basis on other atoms.", "energies": "Single points on those structures, each with a search for lower electronic states, in x2c-TZVPPall (quadruple zeta from K on) with added diffuse functions, and with no counterpoise correction. Open shells are unrestricted, and so is a singlet where that lowers it. Each species has the spin that is lowest in ωB97M-V, which is the main method. ωB97M(2) is a double hybrid.", "CCSD(T)": "On restricted Hartree–Fock orbitals, in x2c-TZVPPall, plus MP2's change on going to x2c-QZVPPall with added diffuse functions. Hf to Hg instead have cc-pwCVTZ-PP and cc-pwCVQZ-PP, with core potentials. The valence is correlated, with any shells just under it, and the rest is frozen. It isn't extrapolated to a complete basis.", "thermal_terms": "An ideal gas at 1 bar, of rigid rotors with PBE0-D3(BJ)'s unscaled harmonic vibrations. The entropy of modes under about 100 cm⁻¹ is damped by Grimme's formula. Only one conformer counts, so entropies and free energies of floppy molecules are rough. All the methods share these terms, and the spin–orbit shift.", "charges_and_bond_orders": "Intrinsic charges and spin populations come from the DFT code's own form of intrinsic atomic orbitals, and bond orders are Wiberg–Mayer indices in similar orbitals.", "spin_orbit_coupling": "Its shift is that of self-consistent two-component PBE0, in a triple-zeta basis with spin–orbit core potentials on heavy atoms. A light degenerate radical has its first-order lowering instead, and a free F, Cl or Br atom has its hydride's shift plus that lowering (an atom's from the DFT code's built-in PBE atom)."}, "check_against_measurements": "This reaction counts as unchecked, as the check had too few cases like it. On 20 measured enthalpies of splitting dimers (halides of Li, Na, K, Al, Ga, In, Sn and Fe, and Al2Me6), ωB97M-V is off by a mean of 5 kJ/mol (3.1%), and passes the marks that were set beforehand.", "check_of_the_search": "Of 139 random reactions that were searched again, with 2.5 times the effort and other random starts, 0 of 263 species and 2 of 32 saddles came out over 4 kJ/mol lower. The largest fall in a barrier was 41 kJ/mol (13%). The reaction enthalpies moved by a mean of 0.1 kJ/mol (0.04%). That leaves out 1 whose repeat hadn't ended.", "products_less_reactants": {"enthalpy_at_298_K_kJ_per_mol": {"ωB97M-V": 249.3, "PBE0-D3(BJ)": 245.2, "r²SCAN-D4": 241.9, "ωB97M(2)": 252.1, "CCSD(T)": 259.9}, "agreement": "The 5 values agree on its sign. They span 18 kJ/mol, or 7% of ωB97M-V's.", "its_parts_kJ_per_mol": {"ωB97M-V electronic energy": 254.0, "spin–orbit shift": 0.0, "PBE0-D3(BJ) zero-point energy": -2.4, "heating to 298 K": -2.3}, "PBE0-D3(BJ)_entropy_at_298_K_J_per_mol_K": 188, "ωB97M-V_Gibbs_energy_at_1_bar_kJ_per_mol": {"298 K": 193, "500 K": 151, "700 K": 110}, "D3(BJ)_dispersion's_part_of_PBE0's_value_kJ_per_mol": 34.4}, "ceilings_on_the_rate": {"method": "A rough ceiling, as no path was searched: the equilibrium constant, times the rate at which the two products would rejoin if every collision of hard spheres 5 Å across did so, and at most kT/h. A barrier to rejoining, a change of spin or the need to line up makes the real rate lower, perhaps by powers of ten. It's the forward rate alone, in the high-pressure limit, so a small molecule at a reactor's pressure can be far slower, and a surface far faster. The rates aren't checked against measurements, and an error of 10 kJ/mol changes one 8-fold at 300 °C. The methods share their entropies, whose error can be tenfold too, and isn't in the spread.", "200 °C": {"log10_of_the_rate_per_s": {"ωB97M-V": -8.0, "PBE0-D3(BJ)": -7.6, "r²SCAN-D4": -7.2, "ωB97M(2)": -8.3, "CCSD(T)": -9.2}, "spread_across_methods_in_powers_of_ten": 2.0, "in_ωB97M-V": {"set_by": "the products' parting", "ΔH_kJ_per_mol": 246, "log10_of_the_prefactor_of_exp(−ΔH/RT)_per_s": 19.2}}, "300 °C": {"log10_of_the_rate_per_s": {"ωB97M-V": -3.2, "PBE0-D3(BJ)": -2.8, "r²SCAN-D4": -2.5, "ωB97M(2)": -3.4, "CCSD(T)": -4.1}, "spread_across_methods_in_powers_of_ten": 1.6, "in_ωB97M-V": {"set_by": "the products' parting", "ΔH_kJ_per_mol": 245, "log10_of_the_prefactor_of_exp(−ΔH/RT)_per_s": 19.1}}, "400 °C": {"log10_of_the_rate_per_s": {"ωB97M-V": 0.3, "PBE0-D3(BJ)": 0.6, "r²SCAN-D4": 0.8, "ωB97M(2)": 0.0, "CCSD(T)": -0.6}, "spread_across_methods_in_powers_of_ten": 1.4, "in_ωB97M-V": {"set_by": "the products' parting", "ΔH_kJ_per_mol": 243, "log10_of_the_prefactor_of_exp(−ΔH/RT)_per_s": 19.1}}}, "species": [{"species": "[Y(NHMe)3]2", "name": "tris(methylamido)yttrium dimer", "formula": "C6H24N6Y2", "spin": "singlet", "starts_relaxed": {"by the learned potential": 88, "by DFT, until clearly higher": 4}, "in_PBE0-D3(BJ)": {"bonds_to_the_centre": [{"ligand": "NHMe", "count": 4, "distances_Å": {"Y–N": 2.153}, "bond_order": 0.93, "relaxed_force_constant_N_per_m": 221, "ligand's_intrinsic_charge_e": -0.43}, {"ligand": "NHMe", "count": 2, "binds": "bridging", "distances_Å": {"Y–N": [2.364, 2.367]}, "sum_of_those_bonds'_orders": 0.97, "ligand's_intrinsic_charge_e": -0.41}], "angles_degrees": {"N–Y–N": [82, 112, 113, 119]}, "distance_between_the_centres_Å": 3.562, "bond_order_between_the_centres": 0.04, "centre's_charge_e": {"intrinsic": 1.28, "Bader": 2.11}, "dipole_moment_D": 0.03, "highest_filled_level_eV": -5.7, "orbital_gap_eV": 5.03, "zero_point_energy_kJ_per_mol": 833.1, "entropy_at_298_K_J_per_mol_K": 741, "strongest_harmonic_infrared_bands_[cm⁻¹,km/mol]": [[484, 399], [498, 456], [1108, 324], [2964, 436], [3003, 335]], "atoms_Å": "Y 0.000 0.000 0.000; C 2.253 0.290 -2.262; N 0.935 0.682 -1.815; H 2.964 1.125 -2.331; H 2.698 -0.422 -1.553; H 2.255 -0.219 -3.236; H 0.526 1.328 -2.479; C -2.646 0.366 1.715; N -1.959 0.738 0.498; H -2.891 1.219 2.363; H -3.578 -0.192 1.546; H -2.011 -0.294 2.323; H -2.536 1.366 -0.046; C 2.732 0.713 1.668; N 1.463 -0.001 1.858; H 2.598 1.782 1.468; H 3.269 0.300 0.810; H 3.406 0.626 2.528; H 0.996 0.403 2.666; Y 1.634 -2.346 2.124; C -0.606 -2.566 4.375; N 0.696 -3.020 3.940; H -1.359 -3.365 4.431; H -1.007 -1.829 3.666; H -0.595 -2.062 5.352; H 1.069 -3.685 4.605; C 4.220 -2.709 0.357; N 3.589 -3.079 1.603; H 4.457 -3.564 -0.291; H 5.146 -2.129 0.481; H 3.547 -2.070 -0.234; H 4.197 -3.691 2.132; C -1.105 -3.054 0.462; N 0.167 -2.345 0.271; H -0.976 -4.125 0.657; H -1.635 -2.642 1.326; H -1.783 -2.960 -0.393; H 0.631 -2.752 -0.538"}}, {"species": "Y(NHMe)3", "name": "tris(methylamido)yttrium", "formula": "C3H12N3Y", "spin": "singlet", "starts_relaxed": {"by the learned potential": 32, "by DFT, until clearly higher": 2}, "in_PBE0-D3(BJ)": {"bonds_to_the_centre": [{"ligand": "NHMe", "count": 3, "distances_Å": {"Y–N": 2.15}, "bond_order": 0.94, "relaxed_force_constant_N_per_m": 226, "ligand's_intrinsic_charge_e": -0.44}], "angles_degrees": {"N–Y–N": [118, 120, 121]}, "centre's_charge_e": {"intrinsic": 1.31, "Bader": 2.1}, "dipole_moment_D": 0.53, "highest_filled_level_eV": -5.75, "orbital_gap_eV": 4.64, "zero_point_energy_kJ_per_mol": 415.4, "entropy_at_298_K_J_per_mol_K": 464, "strongest_harmonic_infrared_bands_[cm⁻¹,km/mol]": [[491, 146], [515, 180], [524, 273], [1106, 178], [2975, 397]], "atoms_Å": "Y 0.000 0.000 0.000; C -2.624 -0.333 1.928; N -1.295 -0.758 1.540; H -3.383 -1.119 1.815; H -2.951 0.502 1.297; H -2.681 0.025 2.965; H -1.007 -1.531 2.130; C -1.836 2.395 -1.276; N -0.605 1.633 -1.263; H -2.384 2.319 -2.224; H -1.687 3.465 -1.073; H -2.515 2.027 -0.498; H 0.012 1.982 -1.988; C 2.884 -0.444 -1.321; N 1.936 -0.874 -0.313; H 3.131 -1.227 -2.050; H 2.466 0.390 -1.899; H 3.832 -0.080 -0.902; H 2.326 -1.645 0.215"}}], "notes_on_the_results": {"remarks": ["The dimer is bridged by 2 NHMe."]}, "run_times": ["search over shapes, conformers and spins, with the learned potential OrbMol-v2, 2 runs (19 to 38 atoms): 149 to 1,337 s each on 4 vCPUs (AMD EPYC).", "PBE0-D3(BJ) relaxations and vibrations, in the DFT code (38 atoms): 2,583 s on 16 vCPUs (AMD EPYC).", "single points in four functionals, with PBE0's charges and bond orders, in the DFT code (38 atoms): 433 s on 16 vCPUs (AMD EPYC).", "PBE0-D3(BJ) relaxations and vibrations, in the DFT code (19 atoms): 265 s on 8 vCPUs (AMD EPYC).", "single points in four functionals, with PBE0's charges and bond orders, in the DFT code (19 atoms): 134 s on 8 vCPUs (AMD EPYC).", "PBE0 single points without and with spin–orbit coupling, in the DFT code (38 atoms): 128 s on 16 vCPUs (Intel Xeon).", "CCSD(T) in a triple-zeta basis, and MP2 in a quadruple-zeta one, in the DFT code (38 atoms): 101 s on one H200.", "PBE0 single points without and with spin–orbit coupling, in the DFT code (19 atoms): 16 s on 8 vCPUs (AMD EPYC).", "CCSD(T) in a triple-zeta basis, and MP2 in a quadruple-zeta one, in the DFT code (19 atoms): 462 s on 16 vCPUs (AMD EPYC)."]}